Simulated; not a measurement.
{"formula": "LaPdZn2In", "space_group": "Imm2", "property": "orbital make-up of the electronic states", "method": {"name": "r²SCAN, with Löwdin's projections of the states", "program": "our DFT code", "known_error": "In our tests on 61 crystals, our DFT code and VASP agreed within 0.05 eV on a centre and 1 point on a share nine times in ten, but another choice of orbitals often changes a share by 10 to 60% of itself, and typically moves a centre by 0.1 eV, or by 0.3 for an early metal's d and 0.7 for a metal's p."}, "notes": ["Our DFT code projects the states on free atoms' orbitals, made orthogonal by Löwdin's method, and our own script averages over energy, so counts and shares are approximate.", "A shell's centre is the mean energy of the middle 80% of its filled states, over all its element's atoms, and its marks are the means around their 10% and 90% points. Its count includes its share of the bonds, so a formally empty shell has one too.", "In our tests against measurement (in arXiv:1505.05245 and arXiv:2007.11150), r²SCAN put the d states of Zn and Cd 1.6 to 3.2 eV too high.", "Energies are from the Fermi level, and states are counted down to −12 eV, or −17 for La 5d, Zn 3d, In 5s and In 5p. A shell may have gaps between its marks, so its centre is a mean and needn't be a level. Weight in a distant band can pull a mark far out, and the centre too.", "Densities of states are of both spins, and are converged to about 5%, except beside narrow peaks and in dips. Those at the Fermi level are averaged over about 0.1 eV, so beside a steep edge they take in its tail.", "The rest of the states lies in shells that aren't named, such as most elements' outer s, or in no orbital, as between the atoms. Most metals' empty p shells aren't projected on, so their neighbours' counts and shares take in part of that weight.", "The d shell of La is wide enough to take in part of the neighbours' states, so its weight in the filled states and at the Fermi level can be too high.", "The f shell of La is empty in the free atom, so its count is mixed in from other states, and its weight in the filled states and at the Fermi level depends much on the projection.", "These states are calculated without spin–orbit coupling, which would split In 5p."], "values": {"filled_shells": {"La 5d": {"electrons_per_atom": 2.2, "centre_eV": -2.14, "lower_mark_eV": -5.6, "upper_mark_eV": -0.2}, "La 4f": {"electrons_per_atom": 0.2, "centre_eV": -1.54, "lower_mark_eV": -4.3, "upper_mark_eV": -0.1}, "Pd 4d": {"electrons_per_atom": 9.4, "centre_eV": -3.2, "lower_mark_eV": -4.3, "upper_mark_eV": -2.2}, "Zn 3d": {"electrons_per_atom": 10.0, "centre_eV": -7.34, "lower_mark_eV": -7.6, "upper_mark_eV": -7.0}, "In 5s": {"electrons_per_atom": 1.4, "centre_eV": -5.75, "lower_mark_eV": -8.3, "upper_mark_eV": -1.6}, "In 5p": {"electrons_per_atom": 2.7, "centre_eV": -2.67, "lower_mark_eV": -6.4, "upper_mark_eV": -0.3}}, "states_at_the_fermi_level_per_eV_per_atom": 0.63, "mean_states_per_eV_per_atom_in_ranges_from_the_fermi_level": {"−1.5 to 0 eV": 0.5, "−0.3 to 0 eV": 0.64, "0 to 0.3 eV": 0.61, "0 to 1.5 eV": 0.46}, "shares_at_the_fermi_level_percent": {"La 5d": 33, "In 5p": 27, "Pd 4d": 8, "La 4f": 4, "In 5s": 2, "Zn 3d": 1, "the rest": 25}, "states_at_the_fermi_level_per_eV_per_atom_of_its_element": {"La 5d": 1.05, "La 4f": 0.12, "Pd 4d": 0.25, "Zn 3d": 0.012, "In 5s": 0.057, "In 5p": 0.85}}, "structure": {"cell": {"a": 4.293, "b": 4.2, "c": 11.694}, "sites": [["La", "2a", 0, 0, 0], ["Pd", "2a", 0, 0, 0.3966], ["Zn", "2a", 0, 0, 0.6122], ["Zn", "2b", 0, 0.5, 0.7553], ["In", "2b", 0, 0.5, 0.2514]], "relaxed_in": "r²SCAN", "starting_structure": "a calculated one from the Alexandria database"}, "ground_state": {"method": "r²SCAN", "program": "our DFT code", "energy_above_hull_meV_per_atom": 66, "magnetic_order": "none"}, "notes_on_the_results": {"notes": ["Within 1.5 eV of the Fermi level the density of states, per eV and atom and averaged over about 0.1 eV, is highest (0.65) at −0.10 eV. It stays above half of that from −1.63 to +1.08 eV, which reaches beyond those 1.5 eV. Within 1.5 eV of the Fermi level it is lowest (0.23) at +1.20 eV."]}, "run_times": {"this_property": ["Our DFT code, r²SCAN single point with density of states (5 atoms, 9×9×9 k-mesh, 17×17×17 k-mesh for the density of states): 45 s on 16 vCPUs (Intel Xeon)."]}}